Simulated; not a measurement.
{"formula": "FePd8Pt2", "space_group": "C2/m", "property": "magnetocrystalline anisotropy and orbital moments", "method": {"name": "r²SCAN with spin–orbit coupling, in the projected form, by second variation, summed by tetrahedra", "program": "dft", "known_error": "On 20 ferromagnetic metals in our tests, given their measured structures and orders, it had the measured easy direction for 16 and the anisotropy constant within a factor of two for 10, but another order can reverse its sign. r²SCAN has no unique form for spins that can tilt. On 60 random magnets with small cells, in the DFT code but with smearing, older PAW data and coarser k-meshes, the spin–orbit part in its multicollinear form, which we trust less, differed from the projected form's by a median of 21%, and had the other sign for 6. In the projected form, second variation came within 10% of self-consistent runs for 56 of the 58 of those that had both."}, "notes": ["The anisotropy field is 2K/M, the magnetic hardness is √(K/μ₀M²), and the bound on the energy product is for a coercivity as large as that field.", "With so heavy an element, second variation can be a third off a self-consistent result.", "The anisotropy is for 0 K, and includes the dipolar energy. We haven't tested the orbital moments against measurements.", "An element's sites are numbered as they come in the structure.", "The remaining notes are on the crystal's structure and ground state.", "r²SCAN puts the magnetic metals Cr, Fe and Co too low in energy beside many of their compounds, so one that has been made can seem unstable, most of all where that element is among its competing phases.", "r²SCAN can give a metal moments that are too large, or that the real one lacks, and can choose the wrong order."], "structure": {"cell": {"a": 14.072, "b": 3.894, "c": 6.142, "beta": 104.85}, "sites": [["Fe", "2a", 0, 0, 0], ["Pd", "4i", 0.0891, 0, 0.4436], ["Pd", "4i", 0.1799, 0, 0.9083], ["Pd", "4i", 0.367, 0, 0.8252], ["Pd", "4i", 0.4557, 0, 0.2683], ["Pt", "4i", 0.2749, 0, 0.3675]], "relaxed_in": "r²SCAN", "starting_structure": "a calculated one from the Alexandria database"}, "values": {"anisotropy_constant_MJ_per_m3": 0.67, "anisotropy_energy_meV_per_magnetic_atom": 0.68, "easy_axis": "[−0.55 0 1]", "hard_axis": "[0.38 0 1]", "direction_is_clear_of_the_k_point_error": true, "anisotropy_field_T": 3.5, "magnetic_hardness_parameter": 1.92, "bound_on_the_energy_product_kJ_per_m3": 45, "spin_magnetisation_T": 0.48, "orbital_moments_μB": {"spins along [−0.55 0 1]": {"Fe": 0.064, "Pd1": 0.024, "Pd2": 0.019, "Pd3": 0.019, "Pd4": 0.04, "Pt": 0.116}, "spins along b": {"Fe": 0.062, "Pd1": 0.025, "Pd2": 0.021, "Pd3": 0.025, "Pd4": 0.03, "Pt": 0.121}}}, "ground_state": {"method": "r²SCAN", "program": "dft", "energy_above_hull_meV_per_atom": 18, "magnetic_order": "ferromagnetic"}, "notes_on_the_results": {"notes": ["Spin–orbit coupling is added to the collinear state by second variation. In r²SCAN the spin moments within atomic spheres are Fe 3.61, Pd1 0.33, Pd2 0.29, Pd3 0.32, Pd4 0.38, Pt 0.31 μB. The magnetic atoms are taken to be those of Fe.", "The easiest direction is [−0.55 0 1]. Spins along b cost 0.68 meV per magnetic atom more, and along [0.38 0 1], the hardest, 1.62. The barrier between the first two is K = 0.67 MJ/m³, to within about 0.10 from the k-points and how they are summed.", "In meV per magnetic atom, the energy along b less that along [−0.55 0 1] is made of +0.86 from spin–orbit coupling in second variation with smearing, −0.15 from removing the smearing and −0.03 from the dipolar fields between the atoms (without a sample's shape). Half the change in each element's spin–orbit energy is Fe +0.08, Pd −0.80, Pt +1.23. That splits what two elements cause together equally between them, and would add up to the first part if second order were exact. Here the shares add up to +0.51, which is far from it, so they are at best a rough guide to which element causes the anisotropy.", "Orbital moments are means over a site's atoms, projected on orthogonalised (Löwdin) atomic orbitals, in second variation, and positive where parallel to the atom's spin.", "The dipolar part is summed over the spin density of the run without spin–orbit coupling. It leaves out each atom's field on itself, taking an atom to be all the points that lie nearest to it.", "In its projected form, r²SCAN sees the spin density only along the direction that is being tested, so a tilt of the spins away from that direction has no exchange field.", "By the DFT code's own check, second variation's spin–orbit part may be off even in sign, through terms of higher order in the coupling or too coarse a k-mesh.", "The finest k-mesh has 7,290 points. The directions' energies are summed on it by tetrahedra, which have no smearing but converge more slowly with the k-mesh. The density, the spin and orbital moments and the elements' shares have a Gaussian smearing of 0.1 eV. The PAW data and the cutoff, of 627 eV, are the defaults of the DFT code."]}, "run_times": {"this_property": ["r²SCAN single point (11 atoms, 270 k-points, spin-polarised): 39 s on 8 vCPUs (Intel Xeon).", "NumPy and SciPy, dipolar sum over the spin density: 4 s on 8 vCPUs (Intel Xeon).", "r²SCAN single point with force-theorem magnetic anisotropy, continued from the converged state, 2 runs (11 atoms, 270 k-points, spin-polarised): 5.6 min (2,160-point k-mesh for the non-self-consistent bands) and 16 min (7,290-point k-mesh for the non-self-consistent bands) on 8 vCPUs (Intel Xeon).", "Together these used 2.9 vCPU-hours."]}}